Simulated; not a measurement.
{"formula": "LaFe4Al8", "space_group": "I4/mmm", "property": "Bader charges", "method": {"name": "r²SCAN, with Bader's analysis of the density", "program": "our DFT code", "known_error": "In our tests on over 100 crystals, our DFT code's and VASP's mean charges of an element differed by 0.01 e in the median, and by about 0.3 e at most, in perchlorates, where our DFT code's match a calculation with all the electrons."}, "notes": ["Sites are numbered by element in the order of the structure's list, and are given only where an element's atoms differ by 0.05 e or more.", "A Bader charge is not an oxidation state: in a salt it's usually smaller, and in an alloy it also counts how the atoms share the space.", "Our own script averages the atoms' charges, and gives any maximum of the density on a bond between two like atoms of a non-metal or metalloid to those atoms.", "Electrons between the atoms, as in an electride, count as an atom's unless the density has a maximum there.", "The remaining notes are on the crystal's structure and ground state.", "r²SCAN can give a metal moments that are too large, or that the real one lacks, and can choose the wrong order."], "structure": {"cell": {"a": 8.9, "c": 5.014}, "sites": [["La", "2a", 0, 0, 0], ["Fe", "8f", 0.25, 0.25, 0.25], ["Al", "8i", 0.3468, 0, 0], ["Al", "8j", 0.2712, 0.5, 0]], "relaxed_in": "r²SCAN", "starting_structure": "a calculated one from the Materials Project"}, "values": {"mean_charges_e": {"La": 1.24, "Fe": -1.4, "Al": 0.55}, "charges_of_unlike_sites_e": {"Al1": 0.45, "Al2": 0.64}, "mean_basin_volumes_Å3": {"La": 20.5, "Fe": 18.6, "Al": 13.0}}, "ground_state": {"method": "r²SCAN", "program": "our DFT code", "energy_above_hull_meV_per_atom": 0, "magnetic_order": "antiferromagnetic"}, "run_times": {"this_property": ["Our DFT code, r²SCAN single point with Bader charges (26 atoms, 250 k-points, spin-polarised): 92 s on 16 vCPUs (AMD EPYC)."]}}